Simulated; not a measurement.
{"defect": "interstitial F", "stack": "monoclinic HfO₂(001) between Ti₃AlC(001) electrodes", "series": ["Interstitial F, in a stack of monoclinic HfO₂(001) between Ti₃AlC(001) electrodes, by its depth", "Interstitials in the middle of the oxide, in a stack of monoclinic HfO₂(001) between Ti₃AlC(001) electrodes, by the element", "Interstitial F in the middle of the oxide, for monoclinic HfO₂ between electrodes, by the electrode"], "model": "The clean cell has 276 atoms and an area of 132 Å², with sides of 11.5 and 11.6 Å. It repeats the electrode and the oxide with no vacuum, so it's a shorted capacitor with two interfaces, whose outer planes of metal are 18.8 Å apart. The electrode is 5 atomic planes of cubic antiperovskite Ti₃AlC(001), ending in its planes of Ti and Al, as a stand-in for TiAlC. It's strained by −1.7% and −3.0% in the plane, to fit the oxide, which has r²SCAN's lattice. The oxide has its exact formula, with no further oxygen for the electrode. From interface 1 to 2, its planes of 10 cations have 10, 20, 20, 20, 20, 20 and 10 O atoms before, between and after them. The learned potential PET-MAD annealed its faces from 2200 K, with springs that kept the electrode whole and the layers from mixing. r²SCAN took the lowest of 2 such stacks, tried 14 local disturbances on it (none of the last round lowered it by over 0.06 eV), and relaxed its atoms and period. It is one model, and a real interface has many structures.", "method": "Plane-wave PAW DFT, with waves that fade out about a cutoff of 510 eV and end at 561, a shifted 2×2×1 k-mesh and 0.2 eV of Gaussian smearing, extrapolated to none. The meta-GGA r²SCAN and the screened hybrid HSE06 each relaxed all the atoms, and the meta-GGA LAK is a single point on r²SCAN's structures. Each functional's last run had a search for lower electronic states, and a free spin unless a note says otherwise. A hybrid gives the oxide the widest gap of these, and is the least suited to the metal. The learned potential PET-MAD relaxed 28 starts at this site. r²SCAN relaxed 2 of the resulting forms, and then the lowest with its ions moved as for a higher and a lower charge. HSE06 began from r²SCAN's lowest, from any near rival of another charge, and with those moves if a level lay near the Fermi level. Before r²SCAN's lowest form was chosen, another learned potential relaxed 64 distortions of the best so far, which gave no new form to try. The lattice is the clean stack's. Every formation energy includes r²SCAN's step to a 4×4×1 mesh, which is +0.00 eV. The oxide's band edges are its bulk's in the same functional, lined up by the potential at its inner atoms. The cell is neutral, so any charge on the defect comes from the electrodes, whose Fermi level sets it. Every value is for this cell's 7.5 × 10¹³ defects per cm², with no correction to a lone defect. Inside the oxide that density favours smaller charges, lowers a positive defect's levels and raises a negative one's. No value has vibrations or temperature.", "known_errors": "Against 10 measured barriers for electrons, in stacks with stoichiometric interfaces, HSE06 was 1.34 eV off on average (42% of their size), mostly too low. That failed our check, as it did no better between like cases than predicting no change. Against 8 measured barriers for electrons, in stacks with oxidised interfaces, HSE06 was 0.80 eV off on average (25% of their size), mostly too low. That failed our check, as it did no better between like cases than predicting no change. A defect's shift of the barrier had the measured sign in 9 of 9 cases in HSE06, as a median over sites, though 7 of those medians were under 0.1 eV. No formation energy or size of a shift was checked. Where this model's barriers differ from a real gate's, a defect inside the oxide can take another charge there, and its energy differs by about its charge times that. In r²SCAN, doubling the cell's area (at one k-point) lowered the formation energies of charged defects inside the oxide by 0.07 to 0.21 eV in HfO₂ (four cases, averaging 3.5% of their mean size) and by 0.4 to 0.5 eV in SiO₂ (three, 23%). It moved two in amorphous Al₂O₃ by −0.1 and +0.7 eV, the second of which had rebuilt the small cell's glass, and two at an interface by up to 0.06 eV. A harder search, from other random starts, agreed within 0.02 eV in 22 of 23 sampled cases, and lowered one O vacancy in a glass by 1.4 eV (23%). Both used only PET-MAD. Further starts from another learned potential lowered 5 of 50 cases by over 0.1 eV, by a median of 0.4 eV (19%) and up to 4.8, and the method says whether this case had those. No search annealed, so a lower form can still be missed, above all in a glass.", "notes": ["With a free spin HSE06 makes a false magnet of this electrode (0.12 μB on its average atom), so its values here have no spin.", "In LAK the spins of far atoms differ from the clean stack's, which adds noise to that energy.", "Only places within 3 to 4 Å of one void were tried."], "conventions": "A formation energy exchanges atoms with F₂ molecules. Edges and peaks count from the Fermi level, and the near atoms' places from the defect, with z rising through the oxide from interface 1 to 2. The barrier runs from the Fermi level to the oxide's conduction edge, and HSE06's is for its own relaxed stack. The bands' shift fades towards a far electrode because the two are shorted. A peak is one in the density of Kohn–Sham states on the oxide's atoms near the defect, between −5 and +2.8 eV, and isn't a charge transition level. An orbital of both spins that lay wholly on those atoms would count as two states. The defect's charge state counts from the clean site, and is inferred from the count of electrons, the spin and the electrode's gain of Bader electrons, where those agree. Other charge states are given if they were found within 0.7 eV in r²SCAN, or 0.35 in HSE06. The electrode's gain is a tenth to four fifths of the charge, since the oxide's polarisation offsets part of it, and its outer layer can take part.", "formation_energy_eV": {"HSE06": -4.1, "LAK": -4.31, "r²SCAN": -4.36}, "inferred_charge_state": {"HSE06": "not clear", "LAK": "not clear", "r²SCAN": "not clear"}, "electron_barrier_of_the_clean_interface_eV": {"HSE06": 0.84, "LAK": 0.69, "r²SCAN": 0.57}, "agreement_of_the_functionals": {"formation_energy": "the same sign in all, with a spread of 0.26 eV, or 6% of its mean size"}, "relaxed_structure": {"HSE06": {"bonds_angstrom": {"F277": {"Hf170": 2.13, "Hf175": 2.17, "Hf144": 2.4}}, "new_bonds_between_host_atoms_angstrom": {"Hf111–O135": 2.0, "Hf115–O165": 2.35, "Hf141–O165": 2.03}, "broken_bonds_angstrom": {"O135–Hf141": 3.26, "O165–Hf170": 3.77, "O165–Hf175": 3.27}, "largest_move_of_a_host_atom_angstrom": {"within 5 Å": 2.27, "beyond": 0.6}, "near_atoms_angstrom": {"F277": [0.0, 0.0, 0.0], "Hf170": [-1.12, 1.8, 0.25], "Hf175": [0.39, -2.03, 0.65], "Hf144": [0.87, 0.25, -2.22], "O154": [1.79, -1.49, -0.94], "O165": [-0.72, -1.01, -2.24], "O150": [-0.08, 1.98, -1.63], "O195": [0.01, -0.91, 2.45], "O179": [0.67, 2.41, 0.99], "O180": [-1.64, -2.16, 0.95], "O159": [2.57, 1.06, -0.81], "O186": [-2.29, 0.69, 1.63], "O156": [-2.68, 0.81, -0.98], "O184": [2.27, -1.68, 1.64], "Hf168": [3.49, -0.64, 0.2], "O188": [2.98, 0.79, 1.89], "O160": [0.29, -3.59, -0.74]}}, "r²SCAN": {"bonds_angstrom": {"F277": {"Hf170": 2.13, "Hf175": 2.16, "Hf144": 2.38}}, "new_bonds_between_host_atoms_angstrom": {"Hf111–O135": 2.0, "Hf115–O165": 2.38, "Hf141–O165": 2.03}, "broken_bonds_angstrom": {"O135–Hf141": 3.25, "O165–Hf170": 3.75, "O165–Hf175": 3.22}, "largest_move_of_a_host_atom_angstrom": {"within 5 Å": 2.21, "beyond": 0.61}}}, "other_minima_without_the_electronic_search": {"r²SCAN": [{"eV_higher": 0.32, "bonded_to": "three Hf"}]}, "electrons": {"HSE06": {"oxide_edges_nearest_the_defect_in_the_clean_stack_eV": {"valence": -4.84, "conduction": 0.85}, "those_edges_as_the_layer_of_defects_shifts_them_eV": {"valence": -4.84, "conduction": 0.84}, "peaks_that_it_adds_in_that_gap": [{"eV": -4.35, "state": "filled", "states_on_the_near_atoms": 0.7, "mostly_on": ["O165"]}], "bader_electrons_gained_by_the_electrode": -0.29, "bader_charges": {"F277": -0.81, "Hf170": 2.78, "Hf175": 2.8, "Hf144": 2.78}, "their_changes_from_the_clean_stack": {"Hf170": 0.0, "Hf175": 0.02, "Hf144": 0.0}, "shift_of_the_oxide's_bands_eV_by_distance_from_that_interface": {"4 Å": 0.08, "7 Å": 0.04, "10 Å": -0.04, "13 Å": -0.03, "15 Å": -0.02}}, "LAK": {"oxide_edges_nearest_the_defect_in_the_clean_stack_eV": {"valence": -4.11, "conduction": 0.7}, "those_edges_as_the_layer_of_defects_shifts_them_eV": {"valence": -4.08, "conduction": 0.72}, "peaks_that_it_adds_in_that_gap": [{"eV": -3.57, "state": "filled", "states_on_the_near_atoms": 0.7, "mostly_on": ["O165"]}], "bader_electrons_gained_by_the_electrode": -0.31, "bader_charges": {"F277": -0.81, "Hf170": 2.78, "Hf175": 2.8, "Hf144": 2.78}, "their_changes_from_the_clean_stack": {"Hf170": 0.0, "Hf175": 0.02, "Hf144": 0.0}, "spin_on_the_near_atoms_muB": 0.0, "shift_of_the_oxide's_bands_eV_by_distance_from_that_interface": {"4 Å": 0.11, "7 Å": 0.07, "10 Å": -0.01, "13 Å": -0.01, "15 Å": -0.01}}, "r²SCAN": {"oxide_edges_nearest_the_defect_in_the_clean_stack_eV": {"valence": -4.01, "conduction": 0.57}, "those_edges_as_the_layer_of_defects_shifts_them_eV": {"valence": -3.99, "conduction": 0.59}, "peaks_that_it_adds_in_that_gap": [{"eV": -3.5, "state": "filled", "states_on_the_near_atoms": 0.7, "mostly_on": ["O165"]}], "bader_electrons_gained_by_the_electrode": -0.29, "bader_charges": {"F277": -0.8, "Hf170": 2.73, "Hf175": 2.75, "Hf144": 2.73}, "their_changes_from_the_clean_stack": {"Hf170": 0.0, "Hf175": 0.02, "Hf144": 0.0}, "spin_on_the_near_atoms_muB": 0.0, "shift_of_the_oxide's_bands_eV_by_distance_from_that_interface": {"4 Å": 0.1, "7 Å": 0.07, "10 Å": -0.01, "13 Å": -0.01, "15 Å": -0.01}}}, "run_times": ["search of the defect's forms with the learned potential PET-MAD (277 atoms): 487 s on 16 vCPUs (Intel Xeon).", "relaxation with r²SCAN (276 atoms): 187 s on 16 vCPUs (AMD EPYC).", "single point with r²SCAN, 3 runs (276 to 277 atoms): 1,720 to 3,830 s each on 32 vCPUs (AMD EPYC, Intel Xeon).", "relaxation with r²SCAN, 6 runs (276 to 277 atoms): 1,048 to 3,093 s each on 32 vCPUs (AMD EPYC, AMD EPYC 9755).", "relaxations with a learned potential, and not DFT (277 atoms): 10 s on one shared H100.", "single point with r²SCAN (276 atoms): 109 s on one H200.", "single point with r²SCAN (277 atoms): 2,240 s on 60 vCPUs (Intel Xeon).", "single point with HSE06, 3 runs (276 atoms): 100 to 821 s each on one H200.", "relaxation with HSE06 (276 atoms): 51 s on one H200.", "relaxation with HSE06, 2 runs (276 to 277 atoms): 1,419 to 2,247 s each on 32 vCPUs (AMD EPYC, AMD EPYC 9755).", "run in the DFT code that needed a larger machine (277 atoms): 2,110 s on 32 vCPUs (AMD EPYC 9755).", "single point with HSE06 (277 atoms): 1,876 s on 60 vCPUs (AMD EPYC).", "single point with LAK, 2 runs (276 to 277 atoms): 1,757 to 4,657 s each on 32 vCPUs (AMD EPYC, AMD EPYC 9755)."]}